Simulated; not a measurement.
{"formula": "K3AlBi2", "space_group": "Ibam", "property": "electric field gradients and quadrupole couplings", "method": {"name": "r²SCAN+rVV10", "program": "dft", "known_error": "In our tests on 74 crystals, 83 quadrupole couplings of various elements lay typically 10% from the measured ones, and within 25% four times in five, though small ones can be far off."}, "notes": ["The gradients are for atoms at rest. Vzz is the tensor's principal value of largest size. A coupling is the size of eQVzz/h, for the isotope's tabulated quadrupole moment Q (Stone, IAEA, INDC(NDS)-0833, 2021, and for Bi arXiv:2503.19488). A site's number counts its element's sites in the structure's order. The gradients are calculated with harder PAW data than usual, which can change the gradients at elements other than Bi by about a tenth.", "Spin–orbit coupling is left out, which can move the gradients at and beside Bi. In our tests it moved some heavy elements' by next to nothing, and Bi's in Bi₂Se₃ by over half.", "The remaining notes are on the crystal's structure and ground state.", "The ground state's two gaps alone don't show whether spin–orbit coupling has inverted the bands.", "Without spin–orbit coupling, the gap in r²SCAN+rVV10 of a compound of Pb, Bi or Po can be far wider than the real one, as it is in PbTe and Bi₂Te₃.", "With spin–orbit coupling a gap in r²SCAN+rVV10 is usually too narrow, unless the bands are inverted, so it needn't be nearer the real one than the gap without."], "structure": {"cell": {"a": 8.586, "b": 15.012, "c": 7.276}, "sites": [["K", "4a", 0, 0, 0.25], ["K", "8j", 0.1935, 0.3246, 0], ["Al", "4b", 0.5, 0, 0.25], ["Bi", "8j", 0.1892, 0.5954, 0]], "relaxed_in": "r²SCAN+rVV10", "starting_structure": "a calculated one, made by putting other elements into a structure from the Materials Project or the Crystallography Open Database and relaxing it with the learned potential PET-OMat"}, "values": {"sites": {"K1": {"Vzz_1e21_V_per_m2": -2.49, "asymmetry": 0.59, "isotope": "39K", "quadrupole_coupling_size_MHz": 3.63, "highest_NQR_line_MHz": 1.92}, "K2": {"Vzz_1e21_V_per_m2": -1.98, "asymmetry": 0.52, "isotope": "39K", "quadrupole_coupling_size_MHz": 2.89, "highest_NQR_line_MHz": 1.51}, "Al": {"Vzz_1e21_V_per_m2": -0.22, "asymmetry": 0.57, "isotope": "27Al", "quadrupole_coupling_size_MHz": 0.775, "highest_NQR_line_MHz": 0.22}, "Bi": {"Vzz_1e21_V_per_m2": -40.3, "asymmetry": 0.23, "Vzz_axis": "at 89° to its shortest bond (to Al)", "isotope": "209Bi", "quadrupole_coupling_size_MHz": 411, "highest_NQR_line_MHz": 68.3}}}, "ground_state": {"method": "r²SCAN+rVV10", "program": "dft", "energy_above_hull_meV_per_atom": 0, "magnetic_order": "none"}, "notes_on_the_results": {"notes": ["By Löwdin's projections, Bi's p orbital along the axis of Vzz holds 1.63 electrons, and the two across it 1.29 each on average. These counts move charge from anions to cations, so they compare only between sites with like neighbours, and to about 0.03 electron. In our tests such counts followed large changes of a gradient, but not always those of about 10%."]}, "run_times": {"this_property": ["r²SCAN+rVV10 single point with electric field gradients (12 atoms, 75 k-points, 800 eV cutoff): 88 s on 4 vCPUs (Intel Xeon).", "r²SCAN+rVV10 single point (12 atoms, 75 k-points): 40 s on 4 vCPUs (Intel Xeon).", "Together these used 8.5 vCPU-minutes."]}}